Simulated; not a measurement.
{"formula": "In8Te12S3", "space_group": "C2/c", "property": "refractive index and optical absorption", "method": {"name": "r²SCAN+rVV10 by independent particles, moved to HSE06's gap, without excitons, local fields, phonons or spin–orbit coupling", "program": "dft", "known_error": "In our tests on 54 crystals with direct gaps over 1.2 eV, it missed the refractive index measured below the gap by 3% on average, while Abbe numbers were about a quarter too high, and absorption near the edge was often only half the measured."}, "notes": ["Local fields, which are strong in a molecule or a molecular ion, would lower the index most along its bonds, and can halve the birefringence. If p, d or f levels of Te form a band edge, spin–orbit coupling mixes them, which can shrink the spread between polarisations.", "The onsets share the error of HSE06's gap. In our tests on 150 semiconductors to which it gave 1 to 4 eV, HSE06 missed the measured gap by 0.3 eV on average, and was up to about 1 eV too narrow in ionic ones.", "Coordinates of k are in the reciprocal axes of the conventional cell.", "The remaining notes are on the crystal's structure and ground state.", "The gap in r²SCAN+rVV10 is typically 20 to 30% too narrow, by our tests."], "caution": "Some of these results are doubtful; see the notes after them.", "values": {"refractive_index_at_long_wavelengths": 3.33, "electronic_permittivity": 11.1, "refractive_index_at_589_nm": 3.67, "refractive_index_at_589_nm_by_polarisation": {"at 19° from a": 2.67, "at 20° from c": 3.38, "along b": 4.73}, "birefringence_at_long_wavelengths": 0.096, "birefringence_at_589_nm": 2.061, "abbe_number": null, "onset_of_direct_absorption_at_1_per_μm_eV": 1.65, "onset_above_band_gap_eV": 0.01, "onset_of_direct_absorption_at_10_per_μm_eV": 1.76, "direct_absorption_at_589_nm_per_μm": 41, "efficiency_of_an_ideal_solar_cell_0.5_μm_thick_by_direct_absorption_percent": 29.7}, "structure": {"cell": {"a": 14.423, "b": 14.45, "c": 14.266, "beta": 91.04}, "sites": [["In", "8f", 0.099, 0.1409, 0.3449], ["In", "8f", 0.1352, 0.4075, 0.4133], ["In", "8f", 0.1405, 0.3799, 0.1063], ["In", "8f", 0.1703, 0.0995, 0.0945], ["Te", "8f", 0.0007, 0.1009, 0.9883], ["Te", "8f", 0.0043, 0.3427, 0.9742], ["Te", "8f", 0.1008, 0.4885, 0.7489], ["Te", "8f", 0.1493, 0.0163, 0.7478], ["Te", "8f", 0.2263, 0.2489, 0.8471], ["Te", "8f", 0.2433, 0.2474, 0.6034], ["S", "4e", 0, 0.2477, 0.25], ["S", "8f", 0.2402, 0.4987, 0.0172]], "relaxed_in": "r²SCAN+rVV10", "starting_structure": "a calculated one from the Open Quantum Materials Database"}, "ground_state": {"method": "r²SCAN+rVV10", "program": "dft", "energy_above_hull_meV_per_atom": 0, "magnetic_order": "none"}, "notes_on_the_results": {"notes": ["Every transition is moved up by 0.34 eV, which makes the least direct gap 1.64 eV, as in HSE06. That is also its band gap.", "The transition across r²SCAN+rVV10's least direct gap, at a point near k = (0.48, 0, −0.02), is allowed: its Kane energy 2|p|²/m is 3.26 eV, as a mean over polarisations.", "Some polarisation reaches 1 per μm at 1.64 eV, and at 1.87 eV all of them do, a spread of 0.22 eV. The first polarisation lies nearly perpendicular to the bc plane and the last along b, 90° apart.", "Up to 9 eV, the mean ε₂, smoothed by 0.1 eV, has peaks of 15 at 2.0 eV, 13 at 3.8 eV and 9.4 at 5.8 eV.", "Light of 589 nm lies above the direct gap, so the index there is the real part of a complex one, which we haven't tested and which can change fast with the wavelength. The mean index doesn't rise from 656 nm to 486, where it is 5.21 and 3.15, so it has no Abbe number.", "Sunlight (AM1.5G) offers 24.4 mA/cm² above the band gap of 1.64 eV, of which a film 500 nm thick on a mirror, with no reflection at its front, absorbs 24.0. With only the radiative loss of a perfect absorber with that gap, a film's efficiency would be 29.7%.", "Spin–orbit coupling, which is left out, narrows the least direct gap by 0.07 eV, and may move the onsets by as much."]}, "run_times": {"this_property": ["HSE06 single point with band energies (46 atoms, 4 k-points, bands at 3 k-points): 60 s on 32 vCPUs (AMD EPYC).", "r²SCAN+rVV10 single point with independent-particle optics (46 atoms, 16 k-points, 569 bands, k·p interpolation between the k-points): 2.9 min on 16 vCPUs (AMD EPYC).", "r²SCAN+rVV10 single point with independent-particle optics (46 atoms, 16 k-points, 1 k-point for the optics, 74 empty bands): 3.3 min on 16 vCPUs (Intel Xeon).", "Together these used 2.2 vCPU-hours."]}}